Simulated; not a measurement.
{"formula": "Y4PdBi", "space_group": "P2_1/m", "property": "electric field gradients and quadrupole couplings", "method": {"name": "r²SCAN", "program": "our DFT code", "known_error": "In our tests on 74 crystals, none a known magnet or with a U, 83 quadrupole couplings lay typically 10% from the measured ones, but small ones can be far off, and in four salts with nearly degenerate d orbitals Fe's Mössbauer splittings were mostly 1.6 to 3 times too large."}, "notes": ["The gradients are for atoms at rest. Vzz is the tensor's principal value of largest size. A coupling is the size of eQVzz/h, for the isotope's tabulated quadrupole moment Q (Stone, IAEA, INDC(NDS)-0833, 2021, and for Bi arXiv:2503.19488). A site's number counts its element's sites in the structure's order. The gradients are calculated with harder PAW data than usual, which can change the gradients at elements other than Bi by about a tenth.", "Spin–orbit coupling is left out, which can move the gradients at and beside Bi. In our tests it moved some heavy elements' by next to nothing, and Bi's in Bi₂Se₃ by over half.", "The gradient at Pd is what is left of large parts that cancel. In our repeats of gradients over 0.3 × 10²¹ V/m² that passed our other checks, our DFT code's and VASP's sizes differed by over a quarter at 3 of 36 sites of Pd and 12 of 55 of Pt.", "The gradients are those of the magnetic state, whose order, uneven filling of the orbitals or slight distortion can give a site a gradient or an asymmetry that the structure's symmetry forbids. Where it makes a site's atoms differ, the largest is given. An NQR line leaves out the hyperfine field of that order, which would split it."], "caution": "Some of these results are doubtful; see the notes after them.", "structure": {"cell": {"a": 6.268, "b": 6.708, "c": 8.646, "beta": 109.2}, "sites": [["Y", "2e", 0.0651, 0.25, 0.4031], ["Y", "2e", 0.1068, 0.25, 0.8889], ["Y", "4f", 0.4948, 0.0005, 0.2924], ["Pd", "2e", 0.7651, 0.25, 0.5712], ["Bi", "2e", 0.7047, 0.25, 0.0458]], "relaxed_in": "r²SCAN", "starting_structure": "a calculated one from the Alexandria database"}, "values": {"sites": {"Y1": {"Vzz_1e21_V_per_m2": 3.32, "asymmetry": 0.94}, "Y2": {"Vzz_1e21_V_per_m2": -6.79, "asymmetry": 0.83}, "Y3": {"Vzz_1e21_V_per_m2": 4.6, "asymmetry": 0.46}, "Pd": {"Vzz_1e21_V_per_m2": 15.9, "asymmetry": 0.78, "isotope": "105Pd", "quadrupole_coupling_size_MHz": 253, "highest_NQR_line_MHz": 69.4}, "Bi": {"Vzz_1e21_V_per_m2": -20.5, "asymmetry": 0.01, "Vzz_axis": "at 33° to its shortest bond (to Y)", "isotope": "209Bi", "quadrupole_coupling_size_MHz": 209, "highest_NQR_line_MHz": 34.8}}}, "ground_state": {"method": "r²SCAN", "program": "our DFT code", "energy_above_hull_meV_per_atom": 62, "magnetic_order": "ferromagnetic", "kind_of_order_is_decided_in_this_method": false}, "notes_on_the_results": {"notes": ["By Löwdin's projections, Bi's p orbital along the axis of Vzz holds 1.32 electrons, and the two across it 1.30 each on average. These counts move charge from anions to cations, so they compare only between sites with like neighbours, and to about 0.03 electron. In our tests an imbalance of under 0.2 electron followed the gradient poorly.", "At Y1, Y2, Y3 and Pd, a coarser mesh of k-points may change the gradient by up to a quarter, or by 0.04 × 10²¹ V/m² where it is small.", "Where the asymmetry is near 1, Vzz's sign and axis say little.", "The remaining notes are on the crystal's structure and ground state.", "The magnetic order is undecided, since the lowest states are too close to rank with confidence. DFT often gives a metal weak moments that the real one lacks, so this one's may not be real."]}, "run_times": {"this_property": ["Our DFT code, r²SCAN single point with electric field gradients, 2 runs (12 atoms, spin-polarised, 800 eV cutoff): 2.8 min (270 k-points) and 10 min (540 k-points) on 16 vCPUs.", "Our DFT code, r²SCAN single point (12 atoms, 270 k-points, spin-polarised): 82 s on 16 vCPUs (AMD EPYC).", "Together these used 3.8 vCPU-hours."]}}